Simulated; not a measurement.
{"series": "The ions of RhCl₂₋ₙ(OH)ₙ, in the gas", "what_changes": "the number of Cl ligands that OH replaces, n", "about": "These values are gathered from the members' own records, and the series may have further members that aren't given here. A pair of members is compared in the methods that have both. The methods disagree on it if two put it in opposite orders, each by more than any stated margin, and it's otherwise too close to tell if one is within that margin. Signs are counted likewise. A percentage is null where the mean size is within the margin. Agreement between methods doesn't show that they're right.", "quantities": [{"quantity": "the vertical ionisation energy, in eV", "methods_and_checks": ["Single points in PySCF, in a triple-zeta basis with diffuse functions (quadruple zeta for CCSD(T)), on ωB97X-D3(BJ) structures, with a shared spin–orbit shift and, unless the value is vertical, zero-point energy. A member may never have been made. The check that follows covers only the members that are marked as within it. On 24 measured vertical ionisation energies of transition metals' compounds (d⁰ and d¹⁰ halides and oxides, metallocenes and two carbonyls), ωB97M-V is off by a mean of 0.22 eV (2.3%), which passes the limit of 5% that was set beforehand, as do its trends."], "members": [{"member": "RhCl2", "ωB97M-V": 10.41, "PBE0-D3(BJ)": 10.0, "r²SCAN-D4": 9.66, "B2GP-PLYP-D3(BJ)": 9.89, "CCSD(T)": 10.14}, {"member": "RhCl(OH)", "ωB97M-V": 10.04, "PBE0-D3(BJ)": 9.69, "r²SCAN-D4": 9.35, "B2GP-PLYP-D3(BJ)": 9.93, "CCSD(T)": 9.88}, {"member": "Rh(OH)2", "ωB97M-V": 9.39, "PBE0-D3(BJ)": 9.27, "r²SCAN-D4": 9.0, "B2GP-PLYP-D3(BJ)": 9.34, "CCSD(T)": 9.39}], "agreement": {"margin": 0.05, "all methods": {"on_each_member's_sign": {"agree": 3, "disagree": 0}, "on_each_pair's_order": {"agree": 2, "disagree": 0, "too_close_to_tell": 1}}, "PBE0-D3(BJ) against ωB97M-V": {"on_each_member's_sign": {"agree": 3, "disagree": 0}, "on_each_pair's_order": {"agree": 3, "disagree": 0}, "mean_difference": -0.293, "mean_absolute_difference_as_percent_of_the_mean_size": 2.9, "mean_absolute_difference_in_changes_between_members_as_percent_of_their_mean_size": 28.4}, "r²SCAN-D4 against ωB97M-V": {"on_each_member's_sign": {"agree": 3, "disagree": 0}, "on_each_pair's_order": {"agree": 3, "disagree": 0}, "mean_difference": -0.61, "mean_absolute_difference_as_percent_of_the_mean_size": 6.1, "mean_absolute_difference_in_changes_between_members_as_percent_of_their_mean_size": 35.3}, "B2GP-PLYP-D3(BJ) against ωB97M-V": {"on_each_member's_sign": {"agree": 3, "disagree": 0}, "on_each_pair's_order": {"agree": 2, "disagree": 0, "too_close_to_tell": 1}, "mean_difference": -0.227, "mean_absolute_difference_as_percent_of_the_mean_size": 2.3, "mean_absolute_difference_in_changes_between_members_as_percent_of_their_mean_size": 46.1}, "CCSD(T) against ωB97M-V": {"on_each_member's_sign": {"agree": 3, "disagree": 0}, "on_each_pair's_order": {"agree": 3, "disagree": 0}, "mean_difference": -0.143, "mean_absolute_difference_as_percent_of_the_mean_size": 1.4, "mean_absolute_difference_in_changes_between_members_as_percent_of_their_mean_size": 26.5}}}, {"quantity": "the adiabatic ionisation energy, in eV", "methods_and_checks": ["Single points in PySCF, in a triple-zeta basis with diffuse functions (quadruple zeta for CCSD(T)), on ωB97X-D3(BJ) structures, with a shared spin–orbit shift and, unless the value is vertical, zero-point energy. A member may never have been made. Each ion has the lowest form that any start reached. Other isomers weren't searched for, and may lie lower. The check that follows covers only the members that are marked as within it. On 23 measured adiabatic ionisation energies of transition metals' compounds (small oxides, carbonyls, Cp compounds and three monofluorides), ωB97M-V is off by a mean of 0.22 eV (2.9%), which passes the limit of 5% that was set beforehand, as do its trends."], "members": [{"member": "RhCl2", "note": "The methods disagree on the spin of RhCl2⁺: the triplet is lower in ωB97M-V, by up to 0.05 eV. The relaxed RhCl2⁺ is taken as the quintet in every method.", "ωB97M-V": 10.34, "PBE0-D3(BJ)": 10.0, "r²SCAN-D4": 9.68, "B2GP-PLYP-D3(BJ)": 9.91, "CCSD(T)": 10.12}, {"member": "RhCl(OH)", "ωB97M-V": 9.8, "PBE0-D3(BJ)": 9.64, "r²SCAN-D4": 9.37, "B2GP-PLYP-D3(BJ)": 9.58, "CCSD(T)": 9.66}, {"member": "Rh(OH)2", "note": "The triplet of Rh(OH)2⁺ lies too close to its singlet to be sure of its spin.", "ωB97M-V": 9.16, "PBE0-D3(BJ)": 9.16, "r²SCAN-D4": 8.92, "B2GP-PLYP-D3(BJ)": 9.01, "CCSD(T)": 9.01}], "agreement": {"margin": 0.05, "all methods": {"on_each_member's_sign": {"agree": 3, "disagree": 0}, "on_each_pair's_order": {"agree": 3, "disagree": 0}}, "PBE0-D3(BJ) against ωB97M-V": {"on_each_member's_sign": {"agree": 3, "disagree": 0}, "on_each_pair's_order": {"agree": 3, "disagree": 0}, "mean_difference": -0.167, "mean_absolute_difference_as_percent_of_the_mean_size": 1.7, "mean_absolute_difference_in_changes_between_members_as_percent_of_their_mean_size": 28.8}, "r²SCAN-D4 against ωB97M-V": {"on_each_member's_sign": {"agree": 3, "disagree": 0}, "on_each_pair's_order": {"agree": 3, "disagree": 0}, "mean_difference": -0.443, "mean_absolute_difference_as_percent_of_the_mean_size": 4.5, "mean_absolute_difference_in_changes_between_members_as_percent_of_their_mean_size": 35.6}, "B2GP-PLYP-D3(BJ) against ωB97M-V": {"on_each_member's_sign": {"agree": 3, "disagree": 0}, "on_each_pair's_order": {"agree": 3, "disagree": 0}, "mean_difference": -0.267, "mean_absolute_difference_as_percent_of_the_mean_size": 2.7, "mean_absolute_difference_in_changes_between_members_as_percent_of_their_mean_size": 23.7}, "CCSD(T) against ωB97M-V": {"on_each_member's_sign": {"agree": 3, "disagree": 0}, "on_each_pair's_order": {"agree": 3, "disagree": 0}, "mean_difference": -0.17, "mean_absolute_difference_as_percent_of_the_mean_size": 1.7, "mean_absolute_difference_in_changes_between_members_as_percent_of_their_mean_size": 6.8}}}, {"quantity": "the adiabatic electron affinity, in eV", "methods_and_checks": ["Single points in PySCF, in a triple-zeta basis with diffuse functions (quadruple zeta for CCSD(T)), on ωB97X-D3(BJ) structures, with a shared spin–orbit shift and, unless the value is vertical, zero-point energy. A member may never have been made. Each ion has the lowest form that any start reached. Other isomers weren't searched for, and may lie lower. The check that follows covers only the members that are marked as within it. On 36 measured adiabatic electron affinities of transition metals' compounds (mostly oxides and carbonyls, with only two halides), ωB97M-V is off by a mean of 0.20 eV (9.8%), which passes the limit of 12% that was set beforehand, as do its trends."], "members": [{"member": "RhCl2", "ωB97M-V": 3.38, "PBE0-D3(BJ)": 3.18, "r²SCAN-D4": 3.18, "B2GP-PLYP-D3(BJ)": 3.46, "CCSD(T)": 3.38}, {"member": "RhCl(OH)", "ωB97M-V": 2.62, "PBE0-D3(BJ)": 2.48, "r²SCAN-D4": 2.54, "B2GP-PLYP-D3(BJ)": 2.68, "CCSD(T)": 2.71}, {"member": "Rh(OH)2", "ωB97M-V": 1.94, "PBE0-D3(BJ)": 1.83, "r²SCAN-D4": 1.95, "B2GP-PLYP-D3(BJ)": 2.06, "CCSD(T)": 2.12}], "agreement": {"margin": 0.05, "all methods": {"on_each_member's_sign": {"agree": 3, "disagree": 0}, "on_each_pair's_order": {"agree": 3, "disagree": 0}}, "PBE0-D3(BJ) against ωB97M-V": {"on_each_member's_sign": {"agree": 3, "disagree": 0}, "on_each_pair's_order": {"agree": 3, "disagree": 0}, "mean_difference": -0.15, "mean_absolute_difference_as_percent_of_the_mean_size": 5.7, "mean_absolute_difference_in_changes_between_members_as_percent_of_their_mean_size": 6.2}, "r²SCAN-D4 against ωB97M-V": {"on_each_member's_sign": {"agree": 3, "disagree": 0}, "on_each_pair's_order": {"agree": 3, "disagree": 0}, "mean_difference": -0.09, "mean_absolute_difference_as_percent_of_the_mean_size": 3.7, "mean_absolute_difference_in_changes_between_members_as_percent_of_their_mean_size": 14.6}, "B2GP-PLYP-D3(BJ) against ωB97M-V": {"on_each_member's_sign": {"agree": 3, "disagree": 0}, "on_each_pair's_order": {"agree": 3, "disagree": 0}, "mean_difference": 0.0867, "mean_absolute_difference_as_percent_of_the_mean_size": 3.3, "mean_absolute_difference_in_changes_between_members_as_percent_of_their_mean_size": 4.2}, "CCSD(T) against ωB97M-V": {"on_each_member's_sign": {"agree": 3, "disagree": 0}, "on_each_pair's_order": {"agree": 3, "disagree": 0}, "mean_difference": 0.09, "mean_absolute_difference_as_percent_of_the_mean_size": 3.4, "mean_absolute_difference_in_changes_between_members_as_percent_of_their_mean_size": 12.5}}}, {"quantity": "the peak of the total cross section for ionisation by electrons, in Å²", "methods_and_checks": ["The binary-encounter-Bethe (BEB) model, on PySCF's Hartree–Fock orbitals with its threshold moved to DFT's ionisation energy, or on G₀W₀'s levels from ωB97X-D3(BJ). Both have core potentials beyond Ne. On 1 measured peak cross section of a transition metal's compound, BEB on Hartree–Fock's levels is off by 0.30 Å² (2.0%), but that is too few to judge."], "members": [{"member": "RhCl2", "BEB on Hartree–Fock's levels": 11.0, "BEB on G₀W₀'s levels": 12.5}, {"member": "RhCl(OH)", "BEB on Hartree–Fock's levels": 9.5, "BEB on G₀W₀'s levels": 11.4}, {"member": "Rh(OH)2", "BEB on Hartree–Fock's levels": 8.38, "BEB on G₀W₀'s levels": 10.5}], "agreement": {"BEB on G₀W₀'s levels against BEB on Hartree–Fock's levels": {"on_each_member's_sign": {"agree": 3, "disagree": 0}, "on_each_pair's_order": {"agree": 3, "disagree": 0}, "mean_difference": 1.84, "mean_absolute_difference_as_percent_of_the_mean_size": 19.1, "mean_absolute_difference_in_changes_between_members_as_percent_of_their_mean_size": 23.7}}}, {"quantity": "the mean static electronic polarisability, in Å³", "methods_and_checks": ["ωB97M-V without its VV10 term, in PySCF, with all electrons in x2c-TZVPPall and diffuse functions. The polarisability is the electronic part alone, from the dipole in small static fields. The check that follows covers only the members that are marked as within it. On 16 measured polarisabilities (of hydrides, halides, three metallocenes and OsO4), ωB97M-V is off by a mean of 0.31 Å³ (3.6%), which passes the limit of 6% that was set beforehand, as do its trends."], "members": [{"member": "RhCl2", "ωB97M-V": 9.97}, {"member": "RhCl(OH)", "ωB97M-V": 8.26}, {"member": "Rh(OH)2", "ωB97M-V": 6.76}]}]}